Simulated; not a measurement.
{"formula": "Y(SeO3)F", "space_group": "P2_1/m", "property": "point defect", "of": {"defect": "N on O's site", "site": ["O", "2e", 0.0777, 0.25, 0.4796]}, "method": {"name": "HSE06 supercell at one k-point, with the atoms held where r²SCAN left them after a search in PBEsol, and corrected for its size", "program": "VASP 6.6.1, with our DFT code for the band gap and the permittivities, and pydefect 0.10.1 for the correction", "known_error": "Only two deep acceptors' levels were checked, which were 0.06 and 0.13 eV deeper than measured."}, "notes": ["Charges from +1 to −1 were calculated, in a supercell of 48 atoms whose images lie 9.6 Å apart. There, at one mean-value k-point, away from Γ, VASP relaxed eleven defect structures with PBEsol, and then, with r²SCAN, the best at each charge that the defect held. A relaxation stops, often at its first step in the second functional, once it is predicted to gain under 4 meV more in the first or 8 meV in the second, and that gain is counted. One that runs out of steps may have up to 50 meV left. The size correction (after Kumagai and Oba) uses a static permittivity of 4.9 to 10.1 by axis. Of two sites it is on the one that is lowest at a charge of −1, by 0.00 eV in PBEsol. Its other charges were started only there, and on another site its levels may differ.", "Only the nearest neighbours are listed, so longer bonds may be left out.", "The remaining notes are on the crystal's structure and ground state.", "A real form can lie above another if it is made at high pressure or temperature. DFT can also misrank two forms, as r²SCAN puts rutile above anatase, and hcp Co above bcc.", "The gap in r²SCAN is typically 20 to 30% too narrow, by our tests."], "caution": "Some of these results are doubtful; see the notes after them.", "values": {"host_band_gap_eV": 5.5, "stable_charges": [1, 0, -1], "transition_levels": [{"charges": "+1/0", "above_valence_band_eV": 2.05, "below_conduction_band_eV": 3.44}, {"charges": "0/-1", "above_valence_band_eV": 2.46, "below_conduction_band_eV": 3.04}]}, "structure": {"cell": {"a": 4.387, "b": 7.013, "c": 6.562, "beta": 95.62}, "sites": [["Y", "2e", 0.0397, 0.25, 0.1326], ["Se", "2e", 0.8175, 0.25, 0.6486], ["O", "2e", 0.0777, 0.25, 0.4796], ["O", "4f", 0.0564, 0.574, 0.1806], ["F", "2e", 0.5392, 0.25, 0.1412]], "relaxed_in": "r²SCAN", "starting_structure": "a calculated one from the Materials Project"}, "ground_state": {"method": "r²SCAN", "program": "our DFT code", "energy_above_hull_meV_per_atom": 11, "magnetic_order": "none"}, "notes_on_the_results": {"notes": ["VASP then ran HSE06 on three of the defect's structures and on the perfect cell, with the atoms held. Those are the states that were stable in r²SCAN or might become so, and the hybrid hasn't tested any other charge. The valence-band top is the perfect cell's highest level, moved by r²SCAN's step from its k-point to the true top, and the gap of 5.5 eV is HSE06's by our DFT code.", "As the Fermi level rises through the gap, the defect's charge goes from +1 to 0, then −1. (+1/0) lies 2.05 eV above the valence-band top and 3.44 eV below the conduction-band bottom. (0/−1) lies 2.46 eV above the valence-band top and 3.04 eV below the conduction-band bottom.", "Counting from the valence-band top, the study from r²SCAN's energies, in the same gap, has (+1/0) at 1.89 eV; (0/−1) at 2.37 eV.", "At a charge of −1, it has 1 Se at 1.65 Å and 1 Y at 2.23 Å, where O had 1 Se at 1.67 Å and 1 Y at 2.27 Å. At a charge of 0, with one unpaired electron and 70% of the atoms' spin on one N, it has 1 Se at 1.69 Å and 1 Y at 2.37 Å, where O had 1 Se at 1.67 Å and 1 Y at 2.27 Å. At a charge of +1, it has 2 Se at 1.77 to 1.80 Å, where O had 1 Se at 1.67 Å and 1 Y at 2.27 Å (of which 1 Y is now 2.88 Å away), and lies 1.3 Å off the site, and one Se atom has moved 0.9 Å off its site.", "At a charge of +1, HSE06 leaves a force of 0.7 eV/Å, net of any in the perfect cell, on an atom, so that state might gain up to some tenths of an eV by relaxing.", "At a charge of +1 at least one starting structure didn't settle, or rearranged the whole cell, and is left out.", "HSE06 often makes so wide a gap too narrow, by a few tenths of an eV or, in the widest, by over 2 eV, so levels may lie further from one edge or both than is given, and one just inside the true gap may be missed.", "The remaining notes are on the crystal's structure and ground state.", "Another structure of this formula, one from the Materials Project in space group P2_1/c, lies 7 meV per atom below the crystal."]}, "run_times": {"this_property": ["Our DFT code, r²SCAN single point (12 atoms, 48 k-points): 6 s on 4 vCPUs (Intel Xeon 6975P-C).", "Our DFT code, HSE06 single point with band energies (12 atoms, 24 k-points, bands at 3 k-points): 42 s on 16 vCPUs (Intel Xeon).", "Our DFT code, r²SCAN single point with band energies (12 atoms, 84 k-points, bands at 4 k-points): 10 s on 4 vCPUs (Intel Xeon 6975P-C).", "Our DFT code, r²SCAN DFPT Γ-point phonons, permittivity and Born charges with their ground state (12 atoms, 48 k-points, further k-points of its own for the field's response): 40 s on 4 vCPUs (AMD EPYC 9R45).", "pydefect, finite-size charge corrections, 13 runs: 1 to 3 s each on 4 vCPUs, summing to 29 s.", "Its runs, timed or not, include those on the perfect crystal, and the semilocal search for the defect's structures."]}}